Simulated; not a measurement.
{"formula": "RbCdI3·H2O", "space_group": "Cc", "property": "band gap", "method": {"name": "HSE06, without phonons or spin–orbit coupling, but for the values that name the coupling", "program": "dft", "known_error": "In our tests on 31 oxides and halides of Zn, Cd, Ga, In, Ge, Sn or Sb, HSE06's gap was nearly always narrower than the measured one, by 0.55 eV on average."}, "notes": ["The change that spin–orbit coupling makes to the gap is from HSE06 made self-consistent with it."], "values": {"band_gap_eV": 3.63, "gap_type": "direct", "valence_top_at": "Γ", "conduction_bottom_at": "Γ", "least_direct_gap_eV": 3.63, "band_gap_with_spin_orbit_eV": 3.29, "least_direct_gap_with_spin_orbit_eV": 3.29}, "structure": {"cell": {"a": 10.928, "b": 9.801, "c": 8.781, "beta": 90.88}, "sites": [["Rb", "4a", 0, 0.1122, 0], ["Cd", "4a", 0.1093, 0.4669, 0.6716], ["O", "4a", 0.4981, 0.3578, 0.8247], ["H", "4a", 0.0659, 0.19, 0.3733], ["H", "4a", 0.4268, 0.3063, 0.8549], ["I", "4a", 0.1973, 0.2038, 0.6634], ["I", "4a", 0.2824, 0.3287, 0.1626], ["I", "4a", 0.4471, 0.0077, 0.4187]], "relaxed_in": "r²SCAN+rVV10", "starting_structure": "a calculated one from the Materials Project"}, "ground_state": {"method": "r²SCAN+rVV10", "program": "dft", "energy_above_hull_meV_per_atom": 11, "band_gap_eV": 3.08, "band_gap_with_spin_orbit_eV": 2.78, "magnetic_order": "none"}, "run_times": {"this_property": ["HSE06 single point with band energies (16 atoms, 18 k-points, bands at 4 k-points): 50 s on 16 vCPUs (AMD EPYC).", "HSE06 single point (16 atoms, 8 k-points): 17 s on 16 vCPUs (AMD EPYC).", "HSE06+SOC single point (16 atoms, 8 k-points): 1.7 min on 16 vCPUs (AMD EPYC).", "Together these used 45 vCPU-minutes."]}}